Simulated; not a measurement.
{"material": "amorphous In₈₆Zn₈Al₆ oxide", "family": "amorphous oxide semiconductors", "design": {"base": "In", "second": "Zn", "second_percent": 8, "third": "Al", "third_percent": 6, "fourth": null, "fourth_percent": 0}, "nominal_atomic_percent": {"Al": 2.44, "In": 34.96, "O": 59.35, "Zn": 3.25}, "method": "One cell of this glass, which learned potentials quenched from the melt and DFT then relaxed. One cell's values scatter about the glass's. Springs kept the hot anions from pairing. So fast a quench leaves more disorder than a real glass has, and the composition may really crystallise or unmix. VASP then calculated the cells in r²SCAN+rVV10 at one k-point, without spin. A cell counts as relaxed if no force is over 0.15 eV/Å. A learned potential proposes how the ions follow a strain or a field, and directions in which it slides are pinned. That can leave one cell's modulus a fifth too high. The moduli are Voigt's averages, an upper bound. Neighbours are counted within 1.32 times the cation's usual distance to its three nearest anions, and their means are over the cations. The mean bond length averages each kind of bond's median. The formation energy is from the elements' crystals and molecules, whose runs had their own cutoff and k-meshes, with no correction. The electrons' responses are plain r²SCAN's. ε∞ is from our DFT code, by perturbation theory on a 3×3×3 mesh, with the cells as VASP had relaxed them. The ions' part of κ is VASP's, with Born charges from a finite field at one k-point. The spectrum is VASP's, of independent electrons on a 3×3×3 mesh, with the empty bands raised by HSE06's shift. Tauc's line is fitted where α is 30,000 to 200,000 per cm, and no gap is given where it ends well below the cells' lowest transitions. The index is at 633 nm, from our DFT code's ε∞, with that spectrum's dispersion.", "check_against_measurements": {"summary": "Against measurements on dense films and bulk glasses of oxides and oxynitrides, this method's mean error, and its root-mean-square error in a change, were: density 1% low and 5% (45 cases); Young's modulus 18% low and 21% (29 cases); index 1% high and 3% (34 cases); dielectric constant κ 3% low and 37% (76 cases); Tauc gap 13% low and 23% (31 cases, and 1 with no value). Over amorphous materials of all sorts, they were 1% high and 2% for 50 bond lengths, and 1% high and 13% for 53 coordination numbers. No formation energy or thermal conductivity was compared. Those cases had ε∞ from VASP's finite field at one k-point, so the index and κ with our DFT code's ε∞ haven't been compared with measurements.", "properties": {"density": {"bar": "met", "least_change_taken_as_resolved": "12%"}, "Young's modulus": {"bar": "missed, with an error in a change of 21% (23% among films), against a bar of 11% and 64% for predicting no change", "least_change_taken_as_resolved": "26%"}, "refractive index": {"bar": "missed, with an error in a change of 4.1% among films, against a bar of 3.5% and 19% for predicting no change", "least_change_taken_as_resolved": "7%"}, "dielectric constant κ": {"bar": "missed, with an error in a change of 37% (45% among films), against a bar of 15% and 90% for predicting no change", "least_change_taken_as_resolved": "57%"}, "mean bond length": {"bar": "missed, with an error in a change of 2.7% among films, against a bar of 2% and 22% for predicting no change", "least_change_taken_as_resolved": "4%"}, "mean coordination number": {"bar": "missed, with an error in a change of 13% (15% among films), against a bar of 10% and 69% for predicting no change", "least_change_taken_as_resolved": "17%"}}}, "atoms_in_the_cell": {"Al": 2, "In": 34, "O": 58, "Zn": 4}, "density_g_per_cm3": 6.51, "youngs_modulus_gpa": 105.947, "mean_coordination": 5.425, "mean_bond_length_angstrom": 2.133, "formation_energy_ev_per_atom": -1.816, "static_dielectric_constant": 14.178, "refractive_index": 2.167, "bulk_modulus_gpa": 107.969, "shear_modulus_gpa": 39.637, "electronic_dielectric_constant": 4.383, "hse06_gap_between_levels_at_gamma_ev": 2.163, "failures": [], "structure_from_the_learned_potential": {"cubic_cell_side_angstrom": 10.989, "positions_angstrom": {"Al": [[8.905, 4.55, 9.778], [3.989, 6.024, 1.806]], "In": [[5.389, 5.814, 4.917], [1.656, 3.156, 2.117], [10.611, 0.344, 2.011], [2.33, 0.259, 4.247], [6.959, 0.675, 6.769], [9.48, 7.656, 0.379], [5.075, 2.929, 1.871], [8.451, 0.945, 9.944], [6.23, 5.564, 10.311], [9.904, 7.52, 7.579], [1.843, 8.626, 6.99], [6.892, 2.949, 4.553], [0.315, 9.618, 9.818], [4.16, 8.623, 3.706], [8.488, 2.816, 1.669], [3.705, 8.176, 10.07], [6.052, 3.62, 7.688], [1.003, 5.915, 4.629], [3.26, 3.416, 10.082], [7.281, 9.041, 8.736], [6.277, 8.888, 0.793], [7.462, 5.831, 2.07], [0.973, 5.738, 9.919], [7.302, 8.424, 5.182], [3.1, 0.075, 0.933], [10.5, 0.157, 7.336], [1.469, 8.271, 1.568], [3.304, 5.843, 7.76], [7.239, 10.944, 3.46], [0.245, 3.862, 7.249], [5.279, 0.596, 9.659], [10.518, 8.915, 4.406], [8.748, 5.39, 5.073], [3.549, 3.199, 4.919]], "O": [[10.551, 2.472, 2.74], [0.321, 6.725, 0.61], [3.542, 4.357, 1.297], [7.252, 6.578, 4.097], [10.779, 9.25, 6.456], [7.911, 7.879, 1.612], [1.29, 1.203, 0.989], [5.757, 9.572, 2.686], [3.09, 9.606, 5.42], [2.473, 1.668, 5.789], [3.695, 1.747, 8.822], [4.597, 9.962, 10.897], [6.657, 1.802, 2.752], [3.325, 7.493, 1.142], [7.885, 7.84, 7.113], [3.943, 6.535, 3.505], [10.646, 2.016, 6.599], [10.034, 6.95, 5.461], [1.993, 4.281, 3.871], [1.828, 6.563, 6.387], [3.676, 8.071, 7.932], [0.271, 10.885, 3.957], [3.212, 1.875, 3.063], [6.0, 7.71, 9.923], [0.699, 7.74, 8.692], [9.31, 8.565, 9.478], [4.8, 4.502, 9.141], [8.319, 4.255, 3.253], [8.626, 9.454, 3.936], [5.182, 3.968, 3.766], [10.552, 4.322, 5.337], [1.494, 10.525, 8.006], [2.741, 9.878, 2.64], [9.323, 2.967, 10.51], [6.816, 1.833, 8.787], [5.669, 10.293, 7.959], [6.759, 3.886, 0.914], [5.637, 2.204, 6.144], [5.272, 7.85, 5.46], [8.515, 10.821, 7.886], [7.114, 10.396, 10.408], [0.874, 7.653, 3.487], [4.297, 4.7, 6.339], [5.628, 6.299, 1.219], [8.746, 0.793, 1.221], [8.564, 5.709, 0.09], [7.466, 4.722, 8.834], [2.095, 9.469, 10.774], [6.333, 10.326, 5.296], [8.318, 1.458, 4.966], [2.966, 6.205, 9.8], [1.915, 4.21, 8.34], [1.289, 3.714, 10.962], [7.091, 4.554, 5.967], [4.298, 1.754, 0.331], [10.688, 9.429, 1.034], [10.529, 0.622, 9.566], [10.233, 5.148, 8.708]], "Zn": [[0.229, 2.168, 10.523], [4.693, 9.286, 6.66], [2.634, 1.004, 7.529], [10.143, 2.303, 4.681]]}}, "structure_relaxed_by_dft": {"cubic_cell_side_angstrom": 10.95, "positions_angstrom": {"Al": [[8.874, 4.547, 9.73], [3.962, 6.001, 1.804]], "In": [[5.364, 5.795, 4.897], [1.65, 3.138, 2.103], [10.573, 0.343, 2.017], [2.306, 0.266, 4.249], [6.926, 0.674, 6.733], [9.452, 7.632, 0.394], [5.055, 2.917, 1.861], [8.421, 0.944, 9.9], [6.187, 5.544, 10.277], [9.869, 7.446, 7.568], [1.838, 8.589, 6.973], [6.884, 2.932, 4.522], [0.307, 9.587, 9.782], [4.115, 8.585, 3.691], [8.466, 2.812, 1.644], [3.687, 8.154, 10.035], [6.028, 3.611, 7.645], [1.037, 5.88, 4.601], [3.244, 3.409, 10.041], [7.259, 9.005, 8.704], [6.244, 8.852, 0.794], [7.442, 5.811, 2.066], [0.972, 5.724, 9.888], [7.268, 8.389, 5.166], [3.093, 0.077, 0.942], [10.455, 0.15, 7.291], [1.463, 8.246, 1.568], [3.31, 5.828, 7.746], [7.213, 10.895, 3.427], [0.257, 3.849, 7.21], [5.261, 0.601, 9.622], [10.479, 8.875, 4.401], [8.734, 5.364, 5.051], [3.574, 3.162, 4.917]], "O": [[10.522, 2.47, 2.715], [0.328, 6.686, 0.638], [3.524, 4.34, 1.279], [7.23, 6.548, 4.084], [10.733, 9.198, 6.449], [7.882, 7.859, 1.622], [1.286, 1.197, 0.981], [5.708, 9.542, 2.673], [3.064, 9.579, 5.412], [2.42, 1.685, 5.776], [3.702, 1.763, 8.767], [4.579, 9.936, 10.859], [6.633, 1.788, 2.721], [3.332, 7.496, 1.158], [7.852, 7.795, 7.086], [3.882, 6.496, 3.51], [10.547, 2.024, 6.598], [10.012, 6.922, 5.442], [2.014, 4.239, 3.855], [1.836, 6.534, 6.365], [3.672, 8.043, 7.908], [0.243, 10.869, 3.984], [3.221, 1.85, 3.048], [5.98, 7.677, 9.889], [0.71, 7.694, 8.681], [9.277, 8.523, 9.447], [4.78, 4.487, 9.097], [8.308, 4.233, 3.235], [8.593, 9.416, 3.918], [5.182, 3.968, 3.741], [10.543, 4.304, 5.299], [1.483, 10.48, 7.983], [2.701, 9.853, 2.644], [9.285, 2.961, 10.454], [6.797, 1.839, 8.733], [5.647, 10.262, 7.934], [6.73, 3.876, 0.894], [5.584, 2.192, 6.087], [5.238, 7.817, 5.435], [8.476, 10.768, 7.849], [7.089, 10.365, 10.377], [0.89, 7.628, 3.485], [4.296, 4.678, 6.326], [5.606, 6.286, 1.235], [8.715, 0.785, 1.212], [8.557, 5.685, 0.103], [7.432, 4.726, 8.794], [2.082, 9.444, 10.741], [6.292, 10.288, 5.266], [8.29, 1.427, 4.943], [2.973, 6.176, 9.796], [1.911, 4.202, 8.311], [1.274, 3.71, 10.918], [7.093, 4.515, 5.95], [4.281, 1.753, 0.317], [10.639, 9.394, 1.047], [10.49, 0.621, 9.52], [10.188, 5.154, 8.643]], "Zn": [[0.235, 2.159, 10.468], [4.681, 9.271, 6.627], [2.617, 0.995, 7.508], [10.117, 2.279, 4.656]]}}, "run_times": ["r²SCAN response to a field in our DFT code, 4 runs (98 to 101 atoms): 28 to 33 s each on one H100."]}